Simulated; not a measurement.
{"formula": "Pb3PoO4Br2", "space_group": "Amm2", "property": "effective masses", "method": {"name": "r²SCAN without spin–orbit coupling or phonons, as the bare bands' conductivity masses, averaged over each edge's carriers at 300 K", "program": "The DFT code and BoltzTraP2 26.3.1", "known_error": "Without spin–orbit coupling, masses in compounds of Tl, Pb, Bi, Po or At can be far off, and in our tests on two lead chalcogenides were about four times the measured ones or more."}, "notes": ["A carrier's mass is the harmonic mean over directions.", "The distance to the next band is the least at one k-point, among the states within 0.1 eV of the edge.", "Spin–orbit coupling on its heavy atoms can change the masses markedly.", "Coordinates of k are in the reciprocal axes of the conventional cell.", "The remaining notes are on the crystal's structure and ground state.", "Nearly all the compounds of Po from which the hull is built are copies of like elements' compounds, so a missing competing phase is likelier than usual.", "Without spin–orbit coupling, the gap in r²SCAN of a compound of Pb, Bi or Po can be far wider than the real one, as it is in PbTe and Bi₂Te₃.", "With spin–orbit coupling a gap in r²SCAN is usually too narrow, so it needn't be nearer the real one than the gap without."], "values": {"electron_mass_mₑ": 0.39, "electron_masses_by_direction_mₑ": {"along a": 0.3, "along b": 0.31, "along c": 0.92}, "electron_density_of_states_mass_mₑ": 0.42, "effective_density_of_conduction_states_at_300_K_per_cm3": 6.9e+18, "conduction_bottom_at": "Γ", "distance_to_the_next_conduction_band_eV": 0.77, "hole_mass_mₑ": 1.3, "hole_masses_by_direction_mₑ": {"along b": 0.87, "along a": 0.98, "along c": 16}, "hole_density_of_states_mass_mₑ": 3.0, "effective_density_of_valence_states_at_300_K_per_cm3": 1.3e+20, "valence_top_at": "near k = (0.5, 0.55, 0.01)", "distance_to_the_next_valence_band_eV": 0.27}, "structure": {"cell": {"a": 5.688, "b": 5.689, "c": 13.05}, "sites": [["Pb", "2a", 0, 0, 0], ["Pb", "2a", 0, 0, 0.2988], ["Pb", "2b", 0.5, 0, 0.5007], ["Po", "2b", 0.5, 0, 0.8272], ["O", "8f", 0.2631, 0.2363, 0.8987], ["Br", "2a", 0, 0, 0.6572], ["Br", "2b", 0.5, 0, 0.1633]], "relaxed_in": "r²SCAN", "starting_structure": "a guess, made by putting other elements into another crystal's structure, with its cell estimated from like compounds, by learned potentials and a fit to DFT's volumes"}, "ground_state": {"method": "r²SCAN", "program": "dft", "energy_above_hull_meV_per_atom": 0, "magnetic_order": "none"}, "run_times": {"this_property": ["r²SCAN single point with band energies, 3 runs (10 atoms, 48 k-points): from 19 s (bands at 1 k-point) to 71 s (bands at 105 k-points) on 4 vCPUs (Intel Xeon), summing to 2.4 min.", "r²SCAN single point with band energies, 4 runs (10 atoms, 48 k-points): from 19 s to 42 s (both of those: bands at 320 k-points) on 16 vCPUs, summing to 2.2 min.", "BoltzTraP2, band interpolation and Boltzmann transport (10 atoms, 3 bands, 664 irreducible k-points): 27 s on 4 vCPUs (AMD EPYC).", "Together these used 47 vCPU-minutes."]}}